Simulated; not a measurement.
{"formula": "ZnSnP4O12", "space_group": "C2/c", "property": "Mössbauer parameters", "of": {"nucleus": "119Sn"}, "method": {"name": "r²SCAN", "program": "dft", "known_error": "In our tests its isomer shifts missed 27 measured ones by 0.12 mm/s on average, and its splittings were typically a quarter off, and too large for tin(II)."}, "notes": ["The parameters are for atoms at rest. Velocities are for the γ ray of 23.87 keV. The splitting has the sign of eQVzz, for the excited level's tabulated quadrupole moment Q of −132 mb (Stone, IAEA, INDC(NDS)-0833, 2021).", "The isomer shift is against CaSnO₃ or SnO₂, from the density at the nucleus by a straight line that is fitted to the measured shifts of 27 sites. How well it ranks similar crystals hasn't been tested.", "Spin–orbit coupling is left out, which can move the gradients at and beside Sn. In our tests it moved some heavy elements' by next to nothing, and Bi's in Bi₂Se₃ by over half.", "The remaining notes are on the crystal's structure and ground state.", "The gap in r²SCAN is typically 20 to 30% too narrow, by our tests."], "structure": {"cell": {"a": 12.446, "b": 8.534, "c": 10.664, "beta": 119.88}, "sites": [["Zn", "4e", 0, 0.5152, 0.25], ["Sn", "4c", 0.25, 0.25, 0], ["P", "8f", 0.0089, 0.2466, 0.4845], ["P", "8f", 0.1879, 0.003, 0.6822], ["O", "8f", 0.0221, 0.2941, 0.9013], ["O", "8f", 0.047, 0.3664, 0.4145], ["O", "8f", 0.1102, 0.1579, 0.1408], ["O", "8f", 0.1098, 0.1097, 0.5422], ["O", "8f", 0.1935, 0.4643, 0.8154], ["O", "8f", 0.1912, 0.0677, 0.8121]], "relaxed_in": "r²SCAN", "starting_structure": "a calculated one from the Materials Project"}, "values": {"sites": {"Sn": {"isomer_shift_mm_per_s": 4.72, "quadrupole_splitting_mm_per_s": -0.41, "Vzz_1e21_V_per_m2": 4.8, "asymmetry": 0.45, "Vzz_axis": "at 84° to its shortest bond (to O)"}}}, "ground_state": {"method": "r²SCAN", "program": "dft", "energy_above_hull_meV_per_atom": 82, "magnetic_order": "none"}, "notes_on_the_results": {"notes": ["By Löwdin's projections, Sn's valence shell holds 1.94 s and 0.99 p electrons, of which the p orbital along the axis of Vzz holds 0.29 electrons, and the two across it 0.35 each on average. These counts move charge from anions to cations, so they compare only between sites with like neighbours, and to about 0.03 electron. In our tests an imbalance of under 0.2 electron followed the gradient poorly. In a few test crystals an s electron was worth about +3.6 mm/s of shift, and a p electron −0.4."]}, "run_times": {"this_property": ["r²SCAN single point with electric field gradients (36 atoms, 84 k-points): 11 s on 16 vCPUs (AMD EPYC).", "r²SCAN single point (36 atoms, 84 k-points): 32 s on 16 vCPUs (AMD EPYC).", "Together these used 11 vCPU-minutes."]}}